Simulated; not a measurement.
{"formula": "SrS", "space_group": "Fm-3m", "property": "the band gap in LAK, TASK, mTASK or HLE17, semilocal stand-ins for a hybrid", "method": {"name": "a meta-GGA made for gaps, starting from the crystal as relaxed in r²SCAN+rVV10", "program": "VASP 6.6.1", "settings": {"functional": "TASK"}, "run_in": "TASK", "in_general": "Each meta-GGA is self-consistent on the ground state's structure and magnetic order, without spin–orbit coupling. In our tests against measured gaps, mean errors for s–p semiconductors and wide-gap insulators were: TASK +0.1 and −0.5 eV, mTASK +0.4 and +0.5, LAK −0.2 and −2.4, HLE17 −0.3 and −1.7, and r²SCAN −0.6 and −2.5. All were low for oxides with empty d shells, and TASK averaged −0.7 in oxides and fluorides. VASP gives the levels, and our own scripts find the band edges. Any check in GPAW calls Libxc through a wrapper of our own for LAK and HLE17, and makes some of its PAW files afresh."}, "values": {"band_gap_in_TASK_in_eV": 3.96, "excess_of_the_least_direct_gap_over_the_band_gap_in_TASK_in_eV": 0.47}, "structure": {"cell": {"a": 6.017}, "sites": [["Sr", "4a", 0, 0, 0], ["S", "4b", 0.5, 0.5, 0.5]], "relaxed_in": "r²SCAN+rVV10", "starting_structure": "a measured one from the Crystallography Open Database"}, "notes_on_the_results": {"notes": ["Band gap in TASK, by VASP, on the structure that r²SCAN+rVV10 gave: 3.96 eV, indirect, from Γ to X. The least direct gap is 4.43 eV, at X.", "Band gap in r²SCAN+rVV10 itself, by our DFT code in the ground state: 2.85 eV, indirect, from Γ to X."]}, "run_times": {"this_calculation": ["VASP, TASK ground state and band-edge search (2 atoms, 6×6×6 k-mesh): 55 s on 16 vCPUs (AMD EPYC)."]}}